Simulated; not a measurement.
{"film": "hydrogenated amorphous silicon carbonitride (SiCN:H) with 21% H", "gas": "H₂", "bond": "Si–C", "reaction": "Si–C + H₂ → Si–H + H–C", "method": "Plane-wave PAW DFT in VASP 6.6.1, at Γ, in fixed periodic cells with one molecule and no spin. The learned potential PET-MAD, with D3(BJ), proposed paths from each bond's roomiest sides, chose the bonds that DFT repeats, and chose the optimiser's steps. r²SCAN+rVV10 converged every minimum and saddle on its own forces at 400 eV, and relaxed down both sides of each saddle. Vibrations, and the energies that an outcome or a doubt quotes, are also at those settings. The other energies are single points at those structures, at 600 eV and with harder PAW datasets for most non-metals, in r²SCAN+rVV10, r²SCAN, rev-vdW-DF2 and PBE0-D3(BJ), of which the last three may prefer other structures. The top and the products were also tried as a triplet and with opposed spins, in r²SCAN+rVV10.", "cells": "The film is modelled by 5 periodic cells, with no surface, which were chosen from 12 for a low energy and a wide gap. Each was built from chosen groups, with no dangling bond, by Wooten, Winer and Weaire's bond switching on our own rough springs, at a chosen 2.35 g/cm³, so its chemistry is assumed, and a deposited film has more defects. The learned potential PET-MAD-S 1.6 then relaxed each, with or without a brief anneal, and kept whichever of 60 or more local disturbances lowered it, and r²SCAN+rVV10 relaxed it to zero stress. Relaxing them broke a few bonds in four of the five, so their gaps and their easiest reactions may be those of defects. This record uses 3 of them, with their atoms relaxed again in VASP.", "atoms_in_a_cell": {"Si": 46, "N": 32, "C": 26, "H": 28}, "check_against_measurements": "These reactions missed our check against the literature, which is thin, and covers only H₂O and H₂ at Si–O, Ge–O, Si–Si and Si–N. With zero-point energies, r²SCAN+rVV10's lowest energies of reaction were 0.5 to 1.6 eV under four measured enthalpies, in silica, a sodium silicate and amorphous silicon, with one sign right. That mean error of 1.1 eV, or 530% of their size, misses both our first mark of 35% and the looser 0.3 eV that replaced it. Looking afterwards, we found each measured value between our lowest and typical ones, so these quickly made cells' most strained bonds are probably weaker than those that such measurements see. Only two of three measured orders were right, as H₂ came out harder to free from silicon than from its nitride. Two barriers met their mark of 25% on average, which says little: H₂'s release from silicon was 36% too high, and SiO₂'s typical barrier for H₂O matched a value that a model only extrapolates from the growth of cracks.", "known_errors": "In 14 such reactions of small molecules, all four functionals put the top too low against CCSD(T), by 0.16 to 0.23 eV on average (12 to 18%). So their agreement doesn't bound the error, and a rate may be 10³ to 10⁴ times too high at 25 °C, though tunnelling would raise the true one. Their energies of reaction were 0.03 to 0.05 eV off (4 to 8%). At 26 bonds in films, none of them a sulphide or selenide, our second DFT code agreed in r²SCAN+rVV10 to about 0.01 eV (1 to 2%). So did a 2×2×2 mesh, but for In₂O₃ and silicon's Si–Si, where it was 0.05 to 0.08 eV higher (3 to 13%). The search can miss the molecule's lowest pose near a bond, which leaves a barrier too low. The rest is by the learned potential. In a cell twice as wide, tops moved by 0.05 eV on average (3%) and products by 0.08 eV (13%), mostly down. The choice of random bonds leaves a typical value unsure by about 0.2 eV (11% of a top, and 27% of an energy of reaction), and a lowest value depends on these cells' few most strained bonds. In eight cases of silicon's compounds with no metal, a search with twice the effort moved no lowest or median top or energy of reaction by over 0.07 eV (7% of their mean size).", "definitions": "The molecule H–Y splits across one of the film's bonds M–X, to give M–Y and X–H. Here M is Si, X is C, and Y is the molecule's other H. Energies over the free gas include the strain of making room in a cell of fixed volume, which a surface would spare, and which can outweigh the bonds' own energies in a dense film or for a large molecule. The molecule reacts alone, inside the film. A second molecule, a surface, a charge or a radical can lower the barrier greatly. Other reactions, as where H goes to an atom that isn't bonded to M, weren't searched, and may be easier or end lower. These products too may lie lower once they have moved further apart. The top is the path's highest saddle, and the barrier counts from the lowest minimum found before it, which is usually the intact molecule near the bond or bound to M. Its way through the film to that minimum isn't included, and may be the slower step. The potential also proposed other forms of the molecule and of the products near the path's two ends, and the ways between those and the path weren't followed. The energy of reaction is that of the products' lowest form found. Where the film relaxed lower once the gas was taken away, energies count from that. Rates are for one bond, by harmonic transition-state theory, with no tunnelling or back reaction. Only the molecule, M, X and X's own H vibrate, none more softly than 60 cm⁻¹. A prefactor goes with the barrier as given, and so holds the zero-point term. The rate at 1 bar is the rate once there times the chance that a molecule is there, in equilibrium with an ideal gas, and free energies have each gas at 1 bar. The film needn't last at these temperatures.", "search": "The cells have 264 such bonds. The potential searched 24 at random, and 24 more whose tops or products were their cell's lowest in a quicker look at the rest. At the random ones it found a saddle at 17, other bonds reacting too or instead at 3, products that didn't last at 3 and no path at 1. Those counts aren't DFT's.", "summary_eV": {"the lowest top over the free gas": {"r²SCAN+rVV10": 1.37, "r²SCAN": 1.47, "rev-vdW-DF2": 1.49, "PBE0-D3(BJ)": 1.26}, "the barrier at the bond with the lowest top": {"r²SCAN+rVV10": 1.32, "r²SCAN": 1.3, "rev-vdW-DF2": 1.4, "PBE0-D3(BJ)": 1.29}, "the lowest energy of reaction": {"r²SCAN+rVV10": -1.49, "r²SCAN": -1.42, "rev-vdW-DF2": -1.28, "PBE0-D3(BJ)": -1.77}, "a typical top over the free gas": {"r²SCAN+rVV10": 2.71, "r²SCAN": 2.81, "rev-vdW-DF2": 2.74, "PBE0-D3(BJ)": 2.63, "note": "It's over 3 bonds."}, "a typical barrier": {"r²SCAN+rVV10": 2.65, "r²SCAN": 2.65, "rev-vdW-DF2": 2.65, "PBE0-D3(BJ)": 2.64, "note": "It's over 3 bonds."}, "a typical energy of reaction": {"r²SCAN+rVV10": 1.61, "r²SCAN": 1.7, "rev-vdW-DF2": 1.66, "PBE0-D3(BJ)": 1.44, "note": "It's over 3 bonds."}}, "methods_agree_on": {"the sign of the lowest energy of reaction": true, "the sign of a typical energy of reaction": true, "the order of the bonds' tops": true, "the order of their energies of reaction": true}, "bonds": [{"cell": 1, "atoms_M_and_X": [9, 88], "chosen_for": "being typical", "outcome": "The path has one saddle.", "over_the_free_gas_and_the_bare_film_eV": {"before the top": {"r²SCAN+rVV10": 0.1, "r²SCAN": 0.21, "rev-vdW-DF2": 0.15, "PBE0-D3(BJ)": 0.03}, "top": {"r²SCAN+rVV10": 2.49, "r²SCAN": 2.59, "rev-vdW-DF2": 2.55, "PBE0-D3(BJ)": 2.41}, "products": {"r²SCAN+rVV10": 1.03, "r²SCAN": 1.12, "rev-vdW-DF2": 1.15, "PBE0-D3(BJ)": 0.85}}, "barrier_eV": {"r²SCAN+rVV10": 2.39, "r²SCAN": 2.39, "rev-vdW-DF2": 2.4, "PBE0-D3(BJ)": 2.38}, "r²SCAN+rVV10": {"zero-point_energies_to_add_eV": {"before the top": 0.11, "top": 0.13, "products": 0.32}, "top's_imaginary_wavenumber_with_the_rest_of_the_film_held_per_cm": 973, "bare_film": {"M's_neighbours_Å": "N 1.76, N 1.80, N 1.85, C 1.96", "X's_neighbours_Å": "Si 1.83, Si 1.96, Si 1.96, Si 1.97", "angles_at_X_from_M_degrees": [111, 122, 127], "distances_Å": {"M–X": 1.96}, "Bader_charges": {"M": 2.93, "X": -2.66}, "gap_at_Γ_eV": {"r²SCAN+rVV10": 3.15, "PBE0-D3(BJ)": 4.64}}, "before the top": {"distances_Å": {"M–X": 1.96, "M–Y": 4.94, "Y–H": 0.74, "X–H": 5.2}, "Bader_charges": {"M": 2.93, "X": -2.66, "Y": -0.01, "H": -0.01}, "Y's_neighbours_Å": "H 0.74", "gap_at_Γ_eV": {"r²SCAN+rVV10": 3.15, "PBE0-D3(BJ)": 4.64}}, "top": {"distances_Å": {"M–X": 2.33, "M–Y": 1.67, "Y–H": 1.08, "X–H": 1.32}, "Bader_charges": {"M": 2.94, "X": -2.37, "Y": -0.51, "H": 0.13}, "other_bonds_changed": {"made": {"Si(M)–H(H)": 1}}, "gap_at_Γ_eV": {"r²SCAN+rVV10": 3.12, "PBE0-D3(BJ)": 4.62}}, "products": {"distances_Å": {"M–X": 3.14, "M–Y": 1.44, "Y–H": 1.63, "X–H": 1.08}, "Bader_charges": {"M": 2.96, "X": -2.08, "Y": -0.67, "H": -0.03}, "Y's_neighbours_Å": "Si 1.44", "gap_at_Γ_eV": {"r²SCAN+rVV10": 3.13, "PBE0-D3(BJ)": 4.62}}, "atoms_about_M_at_the_top_Å": "Si(M) 0.00 0.00 0.00; H(Y) 0.36 1.26 1.04; H(H) -0.47 0.73 1.48; N -0.69 1.19 -1.09; N 1.72 -0.38 0.47; N -0.46 -1.45 -1.02; C(X) -1.60 0.07 1.69; Si 0.78 -1.62 -2.17; Si -1.58 2.45 -0.24; Si 2.55 0.38 1.78; Si -1.65 -1.55 2.48; N 0.03 -2.13 2.67; C -1.20 2.96 1.61; H 2.79 1.79 1.46; H -0.16 3.28 1.80; Si -3.42 0.61 1.39; N 1.78 0.21 3.30; Si -1.74 1.63 2.93; C -3.31 1.87 0.05; N -2.93 -2.40 1.44; H 0.13 1.05 3.97; C -3.61 1.24 3.09", "rates": {"25 °C": {"log10_prefactor_per_s": 11.9, "log10_rate_once_there_per_s": -28.5, "log10_rate_at_1_bar_per_s": -36.8, "its_range_over_the_methods": [-38.5, -35.4], "free_energy_of_reaction_eV": 1.65}, "400 °C": {"log10_prefactor_per_s": 11.7, "log10_rate_once_there_per_s": -6.1, "log10_rate_at_1_bar_per_s": -12.7, "its_range_over_the_methods": [-13.5, -12.1], "free_energy_of_reaction_eV": 2.17}, "900 °C": {"log10_prefactor_per_s": 11.5, "log10_rate_once_there_per_s": 1.3, "log10_rate_at_1_bar_per_s": -4.6, "its_range_over_the_methods": [-5.0, -4.2], "free_energy_of_reaction_eV": 2.89}}}}, {"cell": 1, "atoms_M_and_X": [32, 94], "chosen_for": "being typical", "outcome": "The path has one saddle.", "over_the_free_gas_and_the_bare_film_eV": {"before the top": {"r²SCAN+rVV10": 0.14, "r²SCAN": 0.24, "rev-vdW-DF2": 0.17, "PBE0-D3(BJ)": 0.06}, "top": {"r²SCAN+rVV10": 2.95, "r²SCAN": 3.06, "rev-vdW-DF2": 2.94, "PBE0-D3(BJ)": 2.88}, "products": {"r²SCAN+rVV10": 2.09, "r²SCAN": 2.2, "rev-vdW-DF2": 2.03, "PBE0-D3(BJ)": 2.0}}, "barrier_eV": {"r²SCAN+rVV10": 2.81, "r²SCAN": 2.81, "rev-vdW-DF2": 2.77, "PBE0-D3(BJ)": 2.82}, "r²SCAN+rVV10": {"zero-point_energies_to_add_eV": {"before the top": 0.11, "top": 0.13, "products": 0.31}, "top's_imaginary_wavenumber_with_the_rest_of_the_film_held_per_cm": 882, "bare_film": {"M's_neighbours_Å": "N 1.75, N 1.75, N 1.78, C 1.90", "X's_neighbours_Å": "H 1.09, Si 1.83, Si 1.90, Si 2.03", "angles_at_X_from_M_degrees": [87, 123, 136], "distances_Å": {"M–X": 1.9}, "Bader_charges": {"M": 3.01, "X": -2.06}, "gap_at_Γ_eV": {"r²SCAN+rVV10": 3.15, "PBE0-D3(BJ)": 4.64}}, "before the top": {"distances_Å": {"M–X": 1.9, "M–Y": 4.87, "Y–H": 0.75, "X–H": 4.06}, "Bader_charges": {"M": 3.01, "X": -2.06, "Y": -0.07, "H": 0.05}, "Y's_neighbours_Å": "H 0.75", "gap_at_Γ_eV": {"r²SCAN+rVV10": 3.16, "PBE0-D3(BJ)": 4.64}}, "top": {"distances_Å": {"M–X": 2.25, "M–Y": 1.66, "Y–H": 1.15, "X–H": 1.25}, "Bader_charges": {"M": 2.99, "X": -1.8, "Y": -0.56, "H": 0.15}, "other_bonds_changed": {"made": {"Si(M)–H(H)": 1}}, "gap_at_Γ_eV": {"r²SCAN+rVV10": 3.17, "PBE0-D3(BJ)": 4.67}}, "products": {"distances_Å": {"M–X": 2.71, "M–Y": 1.49, "Y–H": 2.37, "X–H": 1.08}, "Bader_charges": {"M": 2.95, "X": -1.37, "Y": -0.69, "H": 0.04}, "Y's_neighbours_Å": "Si 1.49", "gap_at_Γ_eV": {"r²SCAN+rVV10": 3.21, "PBE0-D3(BJ)": 4.71}}, "atoms_about_M_at_the_top_Å": "Si(M) 0.00 0.00 0.00; H(Y) 1.63 -0.03 -0.33; H(H) 1.33 1.08 -0.30; N 0.51 -1.10 1.26; N -0.22 0.07 -1.76; N -1.55 0.42 0.86; H 0.13 1.86 1.02; C(X) 0.80 2.10 0.19; H 1.41 -1.52 1.04; H -2.36 0.43 0.24; Si -0.20 1.82 -2.20; Si 0.75 -0.94 -3.04; H 2.56 0.08 -2.15; H 2.74 -1.49 -1.49; Si 2.35 2.35 1.12; C 2.55 -0.99 -2.44; N -0.84 3.26 -1.49; H 3.36 -1.30 1.23; N 1.49 2.21 -2.72; Si 0.24 3.91 -0.38; C 1.30 3.56 2.34; Si 2.54 3.26 -1.68; N 3.49 2.80 -0.12", "rates": {"25 °C": {"log10_prefactor_per_s": 11.8, "log10_rate_once_there_per_s": -35.7, "log10_rate_at_1_bar_per_s": -44.5, "its_range_over_the_methods": [-46.3, -43.3], "free_energy_of_reaction_eV": 2.71}, "400 °C": {"log10_prefactor_per_s": 11.7, "log10_rate_once_there_per_s": -9.3, "log10_rate_at_1_bar_per_s": -16.1, "its_range_over_the_methods": [-16.9, -15.6], "free_energy_of_reaction_eV": 3.23}, "900 °C": {"log10_prefactor_per_s": 11.5, "log10_rate_once_there_per_s": -0.5, "log10_rate_at_1_bar_per_s": -6.5, "its_range_over_the_methods": [-7.0, -6.2], "free_energy_of_reaction_eV": 3.94}}}}, {"cell": 2, "atoms_M_and_X": [6, 100], "chosen_for": "being typical", "outcome": "The path has one saddle. The barrier counts from another minimum of the molecule's, which lies 0.33 eV under the path's start.", "over_the_free_gas_and_the_bare_film_eV": {"before the top": {"r²SCAN+rVV10": -0.06, "r²SCAN": 0.04, "rev-vdW-DF2": -0.07, "PBE0-D3(BJ)": -0.12}, "top": {"r²SCAN+rVV10": 2.68, "r²SCAN": 2.79, "rev-vdW-DF2": 2.72, "PBE0-D3(BJ)": 2.6}, "products": {"r²SCAN+rVV10": 1.7, "r²SCAN": 1.79, "rev-vdW-DF2": 1.79, "PBE0-D3(BJ)": 1.48}}, "barrier_eV": {"r²SCAN+rVV10": 2.74, "r²SCAN": 2.75, "rev-vdW-DF2": 2.79, "PBE0-D3(BJ)": 2.73}, "r²SCAN+rVV10": {"zero-point_energies_to_add_eV": {"before the top": 0.06, "top": 0.14, "products": 0.31}, "top's_imaginary_wavenumber_with_the_rest_of_the_film_held_per_cm": 870, "bare_film": {"M's_neighbours_Å": "N 1.73, N 1.82, C 1.91, C 1.93", "X's_neighbours_Å": "H 1.10, Si 1.88, Si 1.90, Si 1.91", "angles_at_X_from_M_degrees": [97, 112, 127], "distances_Å": {"M–X": 1.91}, "Bader_charges": {"M": 2.9, "X": -2.11}, "gap_at_Γ_eV": {"r²SCAN+rVV10": 3.06, "PBE0-D3(BJ)": 4.65}}, "before the top": {"distances_Å": {"M–X": 1.91, "M–Y": 4.17, "Y–H": 0.75, "X–H": 5.08}, "Bader_charges": {"M": 2.91, "X": -2.11, "Y": 0.01, "H": -0.02}, "Y's_neighbours_Å": "H 0.75", "gap_at_Γ_eV": {"r²SCAN+rVV10": 3.06, "PBE0-D3(BJ)": 4.64}}, "top": {"distances_Å": {"M–X": 2.24, "M–Y": 1.65, "Y–H": 1.16, "X–H": 1.26}, "Bader_charges": {"M": 2.9, "X": -1.82, "Y": -0.57, "H": 0.14}, "other_bonds_changed": {"made": {"Si(M)–H(H)": 1}}, "gap_at_Γ_eV": {"r²SCAN+rVV10": 2.88, "PBE0-D3(BJ)": 4.46}}, "products": {"distances_Å": {"M–X": 2.96, "M–Y": 1.47, "Y–H": 1.96, "X–H": 1.08}, "Bader_charges": {"M": 2.87, "X": -1.36, "Y": -0.66, "H": -0.05}, "Y's_neighbours_Å": "Si 1.47", "gap_at_Γ_eV": {"r²SCAN+rVV10": 2.9, "PBE0-D3(BJ)": 4.48}}, "atoms_about_M_at_the_top_Å": "Si(M) 0.00 0.00 0.00; H(Y) 1.58 -0.03 -0.47; H(H) 0.90 0.04 -1.41; N 0.32 -1.63 0.43; N 0.48 1.52 0.84; C -1.97 -0.11 0.44; C(X) -0.04 0.26 -2.22; H -1.11 0.11 -2.06; H -0.43 -2.16 0.87; H -2.07 -1.22 0.37; Si 0.84 1.06 2.49; N -0.34 -0.23 2.82; Si 1.80 -2.47 0.28; Si 0.04 2.09 -2.61; H -2.56 -0.81 -2.24; N 3.16 -1.44 0.77; Si 0.60 -1.05 -3.43; H -2.69 0.92 -2.64; N 2.32 -0.84 -3.17; H 4.08 0.71 -0.55; Si 4.41 -0.71 -0.24; N -0.46 2.08 -4.25", "rates": {"25 °C": {"log10_prefactor_per_s": 10.1, "log10_rate_once_there_per_s": -36.3, "log10_rate_at_1_bar_per_s": -40.1, "its_range_over_the_methods": [-41.9, -38.7], "free_energy_of_reaction_eV": 2.32}, "400 °C": {"log10_prefactor_per_s": 10.1, "log10_rate_once_there_per_s": -10.4, "log10_rate_at_1_bar_per_s": -14.2, "its_range_over_the_methods": [-15.0, -13.6], "free_energy_of_reaction_eV": 2.83}, "900 °C": {"log10_prefactor_per_s": 10.0, "log10_rate_once_there_per_s": -1.8, "log10_rate_at_1_bar_per_s": -5.4, "its_range_over_the_methods": [-5.9, -5.1], "free_energy_of_reaction_eV": 3.53}}}}, {"cell": 2, "atoms_M_and_X": [11, 83], "chosen_for": "a low top", "outcome": "The path has one saddle.", "over_the_free_gas_and_the_bare_film_eV": {"before the top": {"r²SCAN+rVV10": 0.05, "r²SCAN": 0.17, "rev-vdW-DF2": 0.08, "PBE0-D3(BJ)": -0.02}, "top": {"r²SCAN+rVV10": 1.37, "r²SCAN": 1.47, "rev-vdW-DF2": 1.49, "PBE0-D3(BJ)": 1.26}, "products": {"r²SCAN+rVV10": -0.4, "r²SCAN": -0.35, "rev-vdW-DF2": -0.1, "PBE0-D3(BJ)": -0.72}}, "barrier_eV": {"r²SCAN+rVV10": 1.32, "r²SCAN": 1.3, "rev-vdW-DF2": 1.4, "PBE0-D3(BJ)": 1.29}, "r²SCAN+rVV10": {"zero-point_energies_to_add_eV": {"before the top": 0.11, "top": 0.11, "products": 0.3}, "top's_imaginary_wavenumber_with_the_rest_of_the_film_held_per_cm": 1260, "bare_film": {"M's_neighbours_Å": "N 1.73, C 1.87, C 2.03, N 2.08", "X's_neighbours_Å": "Si 1.96, Si 1.99, Si 2.03, Si 2.12", "angles_at_X_from_M_degrees": [112, 121, 131], "distances_Å": {"M–X": 2.03}, "Bader_charges": {"M": 2.72, "X": -2.41}, "gap_at_Γ_eV": {"r²SCAN+rVV10": 3.06, "PBE0-D3(BJ)": 4.65}}, "before the top": {"distances_Å": {"M–X": 2.03, "M–Y": 3.35, "Y–H": 0.75, "X–H": 2.79}, "Bader_charges": {"M": 2.72, "X": -2.41, "Y": 0.04, "H": -0.06}, "Y's_neighbours_Å": "H 0.75", "gap_at_Γ_eV": {"r²SCAN+rVV10": 3.02, "PBE0-D3(BJ)": 4.59}}, "top": {"distances_Å": {"M–X": 2.35, "M–Y": 1.74, "Y–H": 0.99, "X–H": 1.5}, "Bader_charges": {"M": 2.84, "X": -2.27, "Y": -0.41, "H": 0.1}, "other_bonds_changed": {"made": {"Si(M)–H(H)": 1}}, "gap_at_Γ_eV": {"r²SCAN+rVV10": 3.13, "PBE0-D3(BJ)": 4.71}}, "products": {"distances_Å": {"M–X": 3.06, "M–Y": 1.48, "Y–H": 1.62, "X–H": 1.07}, "Bader_charges": {"M": 2.89, "X": -1.98, "Y": -0.66, "H": -0.02}, "Y's_neighbours_Å": "Si 1.48", "gap_at_Γ_eV": {"r²SCAN+rVV10": 3.26, "PBE0-D3(BJ)": 4.88}}, "atoms_about_M_at_the_top_Å": "Si(M) 0.00 0.00 0.00; H(H) -0.95 0.44 1.35; H(Y) -0.97 1.23 0.75; N 0.15 -1.58 -0.71; C 1.53 1.00 0.19; N -0.89 0.68 -1.61; C(X) -0.71 -0.87 2.06; Si -0.74 -1.25 -2.20; H -2.92 0.55 0.02; Si -2.77 0.47 -1.44; H -0.30 3.25 0.13; N -1.68 -3.09 0.55; Si -0.89 -2.78 2.08; N 0.23 3.52 -0.70; H -0.39 2.32 2.82; Si 0.23 -0.41 3.70; Si -2.70 -1.23 2.62; H -1.59 0.72 3.72; N -0.87 0.67 4.43; C -2.07 -2.75 3.43", "rates": {"25 °C": {"log10_prefactor_per_s": 12.3, "log10_rate_once_there_per_s": -10.1, "log10_rate_at_1_bar_per_s": -17.6, "its_range_over_the_methods": [-19.5, -15.7], "free_energy_of_reaction_eV": 0.21}, "400 °C": {"log10_prefactor_per_s": 12.0, "log10_rate_once_there_per_s": 2.1, "log10_rate_at_1_bar_per_s": -4.3, "its_range_over_the_methods": [-5.1, -3.4], "free_energy_of_reaction_eV": 0.74}, "900 °C": {"log10_prefactor_per_s": 11.8, "log10_rate_once_there_per_s": 6.1, "log10_rate_at_1_bar_per_s": 0.3, "its_range_over_the_methods": [-0.2, 0.8], "free_energy_of_reaction_eV": 1.46}}}}, {"cell": 3, "atoms_M_and_X": [17, 95], "chosen_for": "a low top", "outcome": "The path has one saddle.", "over_the_free_gas_and_the_bare_film_eV": {"before the top": {"r²SCAN+rVV10": 0.78, "r²SCAN": 0.89, "rev-vdW-DF2": 0.79, "PBE0-D3(BJ)": 0.65}, "top": {"r²SCAN+rVV10": 1.55, "r²SCAN": 1.63, "rev-vdW-DF2": 1.68, "PBE0-D3(BJ)": 1.4}, "products": {"r²SCAN+rVV10": -0.52, "r²SCAN": -0.48, "rev-vdW-DF2": -0.2, "PBE0-D3(BJ)": -0.77}}, "barrier_eV": {"r²SCAN+rVV10": 0.76, "r²SCAN": 0.74, "rev-vdW-DF2": 0.89, "PBE0-D3(BJ)": 0.74}, "r²SCAN+rVV10": {"zero-point_energies_to_add_eV": {"before the top": 0.18, "top": 0.15, "products": 0.31}, "top's_imaginary_wavenumber_with_the_rest_of_the_film_held_per_cm": 859, "bare_film": {"M's_neighbours_Å": "N 1.72, C 1.80, N 1.84, C 2.09", "X's_neighbours_Å": "H 1.10, Si 2.00, Si 2.03, Si 2.09", "angles_at_X_from_M_degrees": [101, 111, 129], "distances_Å": {"M–X": 2.09}, "Bader_charges": {"M": 2.79, "X": -1.84}, "gap_at_Γ_eV": {"r²SCAN+rVV10": 1.75, "PBE0-D3(BJ)": 3.19}}, "before the top": {"distances_Å": {"M–X": 2.09, "M–Y": 2.26, "Y–H": 0.75, "X–H": 2.54}, "Bader_charges": {"M": 2.8, "X": -1.84, "Y": -0.01, "H": -0.02}, "Y's_neighbours_Å": "H 0.75", "gap_at_Γ_eV": {"r²SCAN+rVV10": 1.69, "PBE0-D3(BJ)": 3.11}}, "top": {"distances_Å": {"M–X": 2.63, "M–Y": 1.76, "Y–H": 0.9, "X–H": 1.67}, "Bader_charges": {"M": 2.89, "X": -1.71, "Y": -0.31, "H": 0.04}, "other_bonds_changed": {"made": {"Si(M)–H(H)": 1}}, "gap_at_Γ_eV": {"r²SCAN+rVV10": 1.69, "PBE0-D3(BJ)": 3.09}}, "products": {"distances_Å": {"M–X": 3.28, "M–Y": 1.46, "Y–H": 1.45, "X–H": 1.08}, "Bader_charges": {"M": 2.93, "X": -1.46, "Y": -0.67, "H": 0.09}, "Y's_neighbours_Å": "Si 1.46", "gap_at_Γ_eV": {"r²SCAN+rVV10": 1.47, "PBE0-D3(BJ)": 2.79}}, "atoms_about_M_at_the_top_Å": "Si(M) 0.00 0.00 0.00; N 0.89 -0.42 -1.40; H(H) -1.60 -0.52 0.41; C -0.14 1.75 0.04; H(Y) -1.30 -0.16 1.18; N 1.11 -0.59 1.25; C(X) -2.05 -1.32 -0.98; H -1.31 -1.87 1.51; Si 1.24 2.24 -1.04; Si 2.33 0.69 1.50; Si 1.76 -1.89 -1.30; H -2.50 1.49 0.39; Si -0.05 2.47 1.75; H -2.28 -2.20 -0.34; C -0.70 -2.51 2.14; Si -1.21 -1.99 -2.58; C -0.98 -0.23 -3.46; N -1.36 1.86 2.78; Si -2.85 1.51 1.81; Si -3.76 -0.60 -1.43; N -3.48 0.90 -2.32; N -3.79 0.06 2.06; C -4.70 -2.11 -2.14", "rates": {"25 °C": {"log10_prefactor_per_s": 13.3, "log10_rate_once_there_per_s": 0.4, "log10_rate_at_1_bar_per_s": -21.1, "its_range_over_the_methods": [-23.4, -18.6], "free_energy_of_reaction_eV": 0.09}, "400 °C": {"log10_prefactor_per_s": 12.9, "log10_rate_once_there_per_s": 7.2, "log10_rate_at_1_bar_per_s": -5.9, "its_range_over_the_methods": [-6.9, -4.7], "free_energy_of_reaction_eV": 0.61}, "900 °C": {"log10_prefactor_per_s": 12.7, "log10_rate_once_there_per_s": 9.4, "log10_rate_at_1_bar_per_s": -0.7, "its_range_over_the_methods": [-1.3, 0.0], "free_energy_of_reaction_eV": 1.32}}}}, {"cell": 3, "atoms_M_and_X": [39, 85], "chosen_for": "low products", "outcome": "The path has one saddle.", "over_the_free_gas_and_the_bare_film_eV": {"before the top": {"r²SCAN+rVV10": 0.78, "r²SCAN": 0.89, "rev-vdW-DF2": 0.79, "PBE0-D3(BJ)": 0.65}, "top": {"r²SCAN+rVV10": 2.43, "r²SCAN": 2.53, "rev-vdW-DF2": 2.42, "PBE0-D3(BJ)": 2.19}, "products": {"r²SCAN+rVV10": -1.49, "r²SCAN": -1.42, "rev-vdW-DF2": -1.28, "PBE0-D3(BJ)": -1.77}}, "barrier_eV": {"r²SCAN+rVV10": 1.65, "r²SCAN": 1.64, "rev-vdW-DF2": 1.63, "PBE0-D3(BJ)": 1.54}, "r²SCAN+rVV10": {"zero-point_energies_to_add_eV": {"before the top": 0.19, "top": 0.15, "products": 0.32}, "top's_imaginary_wavenumber_with_the_rest_of_the_film_held_per_cm": 535, "bare_film": {"M's_neighbours_Å": "N 1.75, N 1.77, C 1.90, C 1.97", "X's_neighbours_Å": "Si 1.80, Si 1.84, Si 1.90", "angles_at_X_from_M_degrees": [110, 117], "distances_Å": {"M–X": 1.9}, "Bader_charges": {"M": 2.88, "X": -2.46}, "gap_at_Γ_eV": {"r²SCAN+rVV10": 1.75, "PBE0-D3(BJ)": 3.19}}, "before the top": {"distances_Å": {"M–X": 1.9, "M–Y": 2.79, "Y–H": 0.75, "X–H": 2.99}, "Bader_charges": {"M": 2.87, "X": -2.46, "Y": 0.0, "H": -0.03}, "Y's_neighbours_Å": "H 0.75", "gap_at_Γ_eV": {"r²SCAN+rVV10": 1.68, "PBE0-D3(BJ)": 3.1}}, "top": {"distances_Å": {"M–X": 3.37, "M–Y": 2.17, "Y–H": 0.78, "X–H": 2.16}, "Bader_charges": {"M": 2.8, "X": -2.56, "Y": 0.04, "H": -0.14}, "other_bonds_changed": {"made": {"Si–C(X)": 1}}, "gap_at_Γ_eV": {"r²SCAN+rVV10": 1.72, "PBE0-D3(BJ)": 3.15}}, "products": {"distances_Å": {"M–X": 3.39, "M–Y": 1.44, "Y–H": 1.94, "X–H": 1.08}, "Bader_charges": {"M": 2.9, "X": -2.04, "Y": -0.7, "H": 0.04}, "Y's_neighbours_Å": "Si 1.44", "other_bonds_changed": {"made": {"Si–C(X)": 1}}, "gap_at_Γ_eV": {"r²SCAN+rVV10": 3.16, "PBE0-D3(BJ)": 4.75}}, "atoms_about_M_at_the_top_Å": "Si(M) 0.00 0.00 0.00; N -0.18 1.45 -0.85; N -1.43 -0.48 0.82; C 1.68 -0.59 0.50; H(H) -0.62 -1.60 -0.99; H(Y) -0.36 -2.09 -0.45; H -1.16 1.72 -0.81; H 2.33 0.22 0.13; Si -0.91 -1.12 2.36; H -2.22 -1.03 -1.64; Si -2.83 -1.00 -0.31; H -1.60 0.73 -2.54; Si 2.28 -2.03 -0.86; C(X) -0.57 -1.16 -3.11; N 1.05 -3.26 -1.20; Si 1.12 -0.53 -3.48; N 1.20 1.22 -3.37; Si -0.17 -2.87 -2.67; H -1.25 -4.31 -0.70; N 1.09 -3.15 -3.78; Si -1.60 -1.36 -4.67; C 1.38 -0.81 -5.32", "rates": {"25 °C": {"log10_prefactor_per_s": 13.4, "log10_rate_once_there_per_s": -14.5, "log10_rate_at_1_bar_per_s": -36.0, "its_range_over_the_methods": [-37.7, -31.9], "free_energy_of_reaction_eV": -0.86}, "400 °C": {"log10_prefactor_per_s": 13.2, "log10_rate_once_there_per_s": 0.9, "log10_rate_at_1_bar_per_s": -12.2, "its_range_over_the_methods": [-12.9, -10.4], "free_energy_of_reaction_eV": -0.33}, "900 °C": {"log10_prefactor_per_s": 13.2, "log10_rate_once_there_per_s": 6.1, "log10_rate_at_1_bar_per_s": -4.0, "its_range_over_the_methods": [-4.5, -3.0], "free_energy_of_reaction_eV": 0.4}}}}], "run_times": ["r²SCAN+rVV10 relaxation of the film alone, in VASP, 3 runs (132 atoms): 229 to 285 s each on 16 vCPUs (AMD EPYC).", "a search for the reaction's paths with the learned potential PET-MAD and D3(BJ), 3 runs (134 atoms): 5,483 to 5,866 s each on 8 vCPUs (AMD EPYC).", "r²SCAN+rVV10 search for the saddle and its two sides, in VASP, with the learned potential PET-MAD choosing the steps, 6 runs (134 atoms): 1,462 to 2,792 s each on 16 vCPUs (AMD EPYC, Intel Xeon).", "r²SCAN+rVV10 relaxation of the products, in VASP, with the learned potential PET-MAD choosing the steps, 6 runs (134 atoms): 169 to 330 s each on 16 vCPUs (AMD EPYC, Intel Xeon).", "single points in r²SCAN+rVV10, then rev-vdW-DF2, then r²SCAN, then PBE0-D3(BJ), in VASP, 22 runs (2 to 134 atoms): 162 to 2,670 s each on 16 vCPUs (AMD EPYC, Intel Xeon).", "r²SCAN+rVV10 vibrations of the reacting atoms, by finite differences, in VASP, 24 runs (132 to 134 atoms): 635 to 2,242 s each on 16 vCPUs (AMD EPYC, Intel Xeon).", "r²SCAN+rVV10 single points with no spin, opposed spins and as a triplet, in VASP, 12 runs (134 atoms): 465 to 1,383 s each on 16 vCPUs (AMD EPYC, Intel Xeon).", "r²SCAN+rVV10 relaxation of the film once the gas is taken out, in VASP, with the learned potential PET-MAD choosing the steps, 6 runs (132 atoms): 188 to 656 s each on 16 vCPUs (AMD EPYC, Intel Xeon).", "r²SCAN+rVV10 relaxation and vibrations of the free gas, in VASP (2 atoms): 198 s on 16 vCPUs (AMD EPYC)."]}